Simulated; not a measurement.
{"formula": "BaCa2La", "space_group": "P4/mmm", "property": "magnetic moments under pressure", "method": {"name": "r²SCAN, from cells of slightly less and more volume with the shape and atoms relaxed, at 0 K", "program": "dft", "known_error": "In our tests of r²SCAN on three strongly magnetic metals, the net moment's fall with pressure was within 12% of the measured one in two of them, but three times too small in YFe₂, and in 29 crystals whose d ln m/d ln V was 1 or more, another meta-GGA found no magnetic order in half, and typically differed by a factor of two in the rest."}, "caution": "Some of these results are doubtful; see the notes after them.", "structure": {"cell": {"a": 4.344, "c": 9.926}, "sites": [["Ba", "1a", 0, 0, 0], ["Ca", "2h", 0.5, 0.5, 0.2803], ["La", "1b", 0, 0, 0.5]], "relaxed_in": "r²SCAN", "starting_structure": "a calculated one from the Alexandria database"}, "values": {"log_moment_slope_with_log_volume": 0.99, "hydrostatic_bulk_modulus_GPa": 15.7}, "ground_state": {"method": "r²SCAN", "program": "dft", "energy_above_hull_meV_per_atom": 65, "magnetic_order": "antiferromagnetic"}, "notes_on_the_results": {"notes": ["With 2% less and more volume (steps of 0.02 in ln V), and the shape and atoms relaxed, in the same magnetic order, the pressure changes by +0.32 and −0.30 GPa, which is a bulk modulus of 15.7 GPa. Each 1% of volume changes a by 0.27% and c by 0.45%.", "The integral of the spin density's size, which is 0.35 μB per atom, changes by −2.06% when squeezed and by +1.89% when stretched, so d ln m/d ln V is 0.99.", "Its elastic constants didn't settle whether the structure is mechanically stable, and these results are for it with its symmetry kept.", "The remaining notes are on the crystal's structure and ground state.", "Only some starts reach its moments, and DFT often gives such a metal moments that the real one lacks, so this one's may not be real.", "In its magnetic order, a distortion strains the crystal by up to 1.0% and shifts atoms by up to 0.02 Å, which is averaged out in the structure that is given."]}, "run_times": {"this_property": ["r²SCAN relaxation in a fixed cell, 9 runs (16 atoms, 128 k-points, spin-polarised): from 84 s (1 step) to 6.4 min (4 steps) on 16 vCPUs, summing to 31 min."]}}